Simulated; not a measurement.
{"formula": "Lu5Si3C", "space_group": "P6_3/mcm", "property": "optical response and colour of a metal", "method": {"name": "r²SCAN", "program": "dft", "known_error": "In our tests on 21 metals, its reflectance near 633 nm missed the measured one by 4 percentage points in the median, but by 19 to 28 in copper, TiN and AuAl₂, and in an earlier test by 38 in VN."}, "notes": ["The spectrum is that of independent particles, without local fields or spin–orbit coupling. The free electrons' damping isn't calculated, but taken as 0.1 eV. The transitions between bands are smeared by 0.1 eV, and their lifetimes, which would smooth peaks and dips, are left out.", "A reflectance is a flat surface's at normal incidence, and the colour is that of its mirror reflection in daylight. They and ε are means over polarisations. The film is free-standing and has that mean ε, and the sunlight is AM1.5G. The sphere is far smaller than the wavelength, and a value for a range is a mean over photon energy. The dip is the lowest clear local minimum from 390 to 750 nm, and its place is only rough.", "The lowest plasmon is taken as the first energy at which ε₁ rises through zero with an ε₂ under 2, or under 5 if that zero is sharp. The strongest peak of energy loss can lie far higher. Over 8 eV ε₁ often grazes zero, so the plasmon can be many eV wide, and another zero could have counted. Its energy hasn't been tested against measurement."], "structure": {"cell": {"a": 8.191, "c": 6.208}, "sites": [["Lu", "4d", "1/3", "2/3", 0], ["Lu", "6g", 0.2225, 0, 0.25], ["Si", "6g", 0.5906, 0, 0.25], ["C", "2b", 0, 0, 0]], "relaxed_in": "r²SCAN", "starting_structure": "a calculated one from the Materials Project"}, "values": {"unscreened_plasma_energy_of_free_electrons_eV": 2.33, "least_unscreened_plasma_energy_over_polarisations_eV": 1.53, "polarisation_of_plasmon_and_onset": "along c", "lowest_plasmon_eV": 15.78, "interband_onset_eV": null, "reflectance_percent": {"450 nm": 48, "550 nm": 45, "633 nm": 42, "650 nm": 42}, "permittivity_at_633_nm": {"ε1": 5.8, "ε2": 13}, "dip_in_reflectance": {"wavelength_nm": 620, "reflectance_percent": 42}, "interband_ε2": {"0.5 eV": 35, "0.75 eV": 21, "1 eV": 21, "1.25 eV": 30, "1.5 eV": 18, "2 eV": 13, "3 eV": 12, "5 eV": 7.8}, "colour_CIELAB": {"L*": 73, "a*": -4, "b*": -3, "C*": 5}, "sunlight_absorbed_by_an_opaque_piece_percent": 51, "daylight_through_a_10_nm_film_percent": 28, "width_of_hyperbolic_range_eV": 0.0, "absorption_of_a_small_sphere_in_water_um2_per_um3": {"400 to 700 nm": 15, "700 to 1350 nm": 6.1}, "mean_interband_ε2_from_800_to_2500_nm": 24}, "ground_state": {"method": "r²SCAN", "program": "dft", "energy_above_hull_meV_per_atom": 29, "magnetic_order": "none"}, "notes_on_the_results": {"notes": ["The free electrons' plasma energy is 2.33 eV (1.5 across c and 3.4 along c). The plasmon is given for light polarised along c, where the crystal conducts best. That polarisation's ε₁ first rises through zero at 0.86 eV, but with an ε₂ of 15 that is too damped to count as a plasmon. The lowest zero that is sharp, or has little loss, is the plasmon at 15.78 eV.", "Up to 8 eV, the mean ε₂ of the transitions between bands has local peaks of 31 at 1.2 eV and 19 at 2.4 eV. For light polarised along c, the ε₂ of the transitions between bands is already over 1 at 0.3 eV, the lowest energy that is looked at, so no onset is given. A clear window, in which it stays under 1 just above the plasmon, is looked for only where the plasmon lies under 5 eV.", "At 633 nm, depending on the polarisation, it reflects 40% across c and 46% along c, a contrast of 6 points.", "The absorption of a small sphere of it in water has no strong, clear peak between 0.5 and 5 eV, but rises to 52 μm² per μm³ by 5 eV. The sphere's plasmon needs ε₁ near −3.5 and a small ε₂.", "From 4.83 eV to 5.78 eV, ε₁ is negative for one polarisation and positive for another, and that is the widest of several such stretches. But to count as hyperbolic it has to be larger in size than ε₂ in both, and no such range is 0.05 eV wide. Within that stretch it comes nearest at 5.08 eV, where ε is 2.2 + 7.4i across c and −1.6 + 8.0i along c."]}, "run_times": {"this_property": ["r²SCAN single point with independent-particle optics (18 atoms, 189 k-points, 296 bands, k·p interpolation between the k-points): 3.5 min on 4 vCPUs (AMD EPYC)."]}}